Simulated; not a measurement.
{"formula": "BaLaMnSe3", "space_group": "Cmcm", "property": "phonon spectrum", "method": {"name": "harmonic phonons by finite displacements in r²SCAN+rVV10", "program": "Our DFT code for the forces and phonopy 4.13 for the interpolation, with our own scripts for the force constants and sums", "known_error": "In our tests of r²SCAN, 11 of 136 crystals with a measured structure had an imaginary mode, and in 7 crystals whose lowest mode was at 20i to 73i cm⁻¹, VASP's lay within 9 cm⁻¹ of it."}, "notes": ["The force constants are from frozen waves at 6 distinct wavevectors, on a superlattice that is at least 8 Å across. The softest waves were calculated again with more k-points.", "The electrons are smeared by 0.15 eV, which weakens any anomaly that comes from the Fermi surface.", "The zone's boundary is listed only where a wave doubles the cell.", "The k-points can move a metal's low modes far: in our tests a denser mesh raised one by half in one metal, and made a large imaginary one real in another.", "The dispersion's lines are in the reciprocal axes of the conventional cell, and run from Γ up to the wave that doubles the primitive cell. A point with * is interpolated, which is least sure for the lowest branches, and can make a real mode imaginary. On a superlattice under 10 Å across, a low mode with * can be off by half or more, as one was in our test of HfVGe.", "A negative frequency is an imaginary one.", "Wavevectors q are in the reciprocal axes of the conventional cell. After ≡ comes the shortest equivalent one.", "The remaining notes are on the crystal's structure and ground state.", "Without a U, r²SCAN+rVV10 can turn an insulating sulfide or selenide with moments into a metal, as r²SCAN did GaV₄S₈ in our tests, though most such metals had no gap in HSE06 either.", "r²SCAN+rVV10 can give a metal moments that are too large, or that the real one lacks, and can choose the wrong order."], "caution": "Some of these results are doubtful; see the notes after them.", "values": {"has_imaginary_modes": true, "most_imaginary_frequency_cm-1": -26, "most_imaginary_at": "q = (1, 0, 0) ≡ (0, 1, 0)", "highest_frequency_cm-1": 226, "optical_frequencies_at_gamma_cm-1": [31, 35, 55, 58, 60, 76, 85, 85, 87, 88, 98, 101, 103, 105, 118, 121, 127, 129, 134, 137, 142, 144, 151, 155, 159, 167, 187, 189, 196, 204, 208, 217, 220], "frequencies_at_zone_boundary_cm-1": {"q = (1, 0, 0) ≡ (0, 1, 0)": [-26, 29, 45, 49, 60, 62, 66, 68, 68, 68, 70, 86, 88, 88, 91, 98, 105, 117, 119, 126, 127, 135, 139, 143, 146, 152, 156, 157, 167, 188, 191, 197, 203, 211, 213, 226], "q = (0, 0, 1/2)": [-3, -3, 31, 31, 43, 43, 73, 73, 78, 78, 84, 84, 90, 90, 100, 100, 106, 106, 124, 124, 134, 134, 137, 137, 148, 148, 157, 157, 180, 180, 193, 193, 205, 205, 219, 219], "q = (1, 0, 1/2) ≡ (0, 1, 1/2)": [23, 23, 54, 54, 61, 61, 66, 66, 67, 67, 73, 73, 92, 92, 97, 97, 98, 98, 123, 123, 133, 133, 137, 137, 150, 150, 155, 155, 180, 180, 194, 194, 206, 206, 221, 221], "q = (1/2, 1/2, 0)": [40, 41, 60, 64, 68, 71, 73, 76, 78, 79, 86, 87, 88, 91, 94, 111, 118, 123, 124, 135, 137, 140, 140, 143, 144, 149, 162, 165, 169, 174, 178, 185, 206, 211, 217, 218], "q = (1/2, 1/2, 1/2)": [42, 42, 66, 66, 70, 70, 75, 75, 80, 80, 86, 86, 92, 92, 100, 100, 114, 114, 129, 129, 139, 139, 142, 142, 146, 146, 164, 164, 177, 177, 182, 182, 209, 209, 218, 218]}, "dispersion_cm-1": {"(ζ, 0, 0)": {"ζ = 0": [0, 0, 0, 31, 35, 55, 58, 60, 76, 85, 85, 87, 88, 98, 101, 103, 105, 118, 121, 127, 129, 134, 137, 142, 144, 151, 155, 159, 167, 187, 189, 196, 204, 208, 217, 220], "ζ = 1/2*": [40, 41, 61, 67, 68, 72, 73, 73, 75, 79, 84, 86, 90, 93, 94, 113, 116, 123, 124, 135, 137, 139, 140, 143, 144, 149, 161, 165, 169, 174, 178, 185, 206, 211, 217, 218], "ζ = 1": [-26, 29, 45, 49, 60, 62, 66, 68, 68, 68, 70, 86, 88, 88, 91, 98, 105, 117, 119, 126, 127, 135, 139, 143, 146, 152, 156, 157, 167, 188, 191, 197, 203, 211, 213, 226]}, "(0, ζ, 0)": {"ζ = 0": [0, 0, 0, 31, 35, 55, 58, 60, 76, 85, 85, 87, 88, 98, 101, 103, 105, 118, 121, 127, 129, 134, 137, 142, 144, 151, 155, 159, 167, 187, 189, 196, 204, 208, 217, 220], "ζ = 1/2*": [-20, 27, 30, 37, 44, 59, 61, 61, 74, 77, 84, 84, 90, 95, 96, 101, 104, 118, 120, 127, 128, 135, 138, 143, 145, 149, 155, 159, 167, 187, 190, 197, 204, 209, 214, 224], "ζ = 1": [-26, 29, 45, 49, 60, 62, 66, 68, 68, 68, 70, 86, 88, 88, 91, 98, 105, 117, 119, 126, 127, 135, 139, 143, 146, 152, 156, 157, 167, 188, 191, 197, 203, 211, 213, 226]}, "(0, 0, ζ)": {"ζ = 0": [0, 0, 0, 31, 35, 55, 58, 60, 76, 85, 85, 87, 88, 98, 101, 103, 105, 118, 121, 127, 129, 134, 137, 142, 144, 151, 155, 159, 167, 187, 189, 196, 204, 208, 217, 220], "ζ = 1/4*": [-9, 16, 18, 35, 39, 45, 60, 69, 80, 83, 84, 85, 87, 99, 100, 102, 105, 111, 122, 126, 130, 135, 137, 138, 146, 150, 155, 158, 173, 185, 190, 195, 204, 207, 218, 220], "ζ = 1/3*": [-10, 15, 21, 39, 40, 41, 63, 72, 81, 82, 82, 86, 86, 97, 99, 102, 105, 108, 123, 126, 131, 136, 137, 137, 147, 149, 156, 158, 175, 184, 191, 194, 205, 207, 218, 219], "ζ = 1/2": [-3, -3, 31, 31, 43, 43, 73, 73, 78, 78, 84, 84, 90, 90, 100, 100, 106, 106, 124, 124, 134, 134, 137, 137, 148, 148, 157, 157, 180, 180, 193, 193, 205, 205, 219, 219]}}, "density_of_states": {"bin_width_cm-1": 20, "percent_of_modes": [1, 4, 6, 15, 15, 8, 12, 14, 5, 7, 10, 1], "percent_imaginary": 0.3}, "mean_frequency_cm-1": null, "zero_point_energy_meV_per_atom": null, "vibrational_entropy_J_per_K_mol_atoms": null, "isochoric_heat_capacity_J_per_K_mol_atoms": null}, "structure": {"cell": {"a": 4.288, "b": 14.13, "c": 11.225}, "sites": [["Ba", "4c", 0, 0.2576, 0.25], ["La", "4a", 0, 0, 0], ["Mn", "4c", 0, 0.533, 0.25], ["Se", "4c", 0, 0.9307, 0.25], ["Se", "8f", 0, 0.3587, 0.5735]], "relaxed_in": "r²SCAN+rVV10", "starting_structure": "a calculated one from the Open Quantum Materials Database"}, "ground_state": {"method": "r²SCAN+rVV10", "program": "our DFT code", "energy_above_hull_meV_per_atom": 105, "magnetic_order": "ferromagnetic", "kind_of_order_is_decided_in_this_method": false}, "notes_on_the_results": {"notes": ["There are imaginary modes at 2 of the 6 wavevectors that were calculated. The lowest calculated mode is 26i cm⁻¹ at the zone-boundary point q = (1, 0, 0) ≡ (0, 1, 0). It has 45% of its kinetic energy on Ba, 33% on Se and 18% on La, and moves the atoms mostly along c. Ba moves furthest. So in r²SCAN the crystal would distort at 0 K, but that functional can invent such a mode in a magnetic metal. In our test it gave a stable ferromagnet (hcp Co) a mode of about 250i cm⁻¹ in two codes, where PBEsol has a real one at 266 cm⁻¹.", "The sums over the modes don't count as values, since they need every mode to be real. With every imaginary mode, which is 0.3% of all, taken as a real one of the same size, the sums over the zone give a mean frequency of 121 cm⁻¹, a zero-point energy of 22.5 meV per atom, and at 298 K an entropy of 41.8 and a heat capacity of 24.1 J/(K·mol of atoms).", "The forces are those of its calculated ferromagnetic order at 0 K.", "The remaining notes are on the crystal's structure and ground state.", "The magnetic order is undecided, since the lowest states are too close to rank with confidence."]}, "run_times": {"this_property": ["Our DFT code, r²SCAN+rVV10 single point, 71 runs (spin-polarised): from 24 s (12 atoms, 192 k-points) to 17 min (24 atoms, 320 k-points) on 16 vCPUs, summing to 4.2 h.", "phonopy, phonon spectrum and thermal properties from given force constants (12 atoms): 2 s on 4 vCPUs (AMD EPYC).", "phonopy, phonon density of states from given force constants (12 atoms): 2 s on 4 vCPUs (AMD EPYC).", "phonopy, phonon dispersion from given force constants (12 atoms): 2 s on 4 vCPUs (AMD EPYC).", "Together these used 68 vCPU-hours."]}}